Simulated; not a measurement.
{"formula": "BiScO3", "space_group": "R3c", "property": "point defect", "of": {"defect": "O vacancy"}, "method": {"name": "r²SCAN supercell at one k-point, searched from several starting structures in PBEsol, corrected for its size, and set against HSE06's band edges", "program": "VASP 6.6.1, with our DFT code for the band edges and the permittivity, and pydefect 0.10.1 for the correction", "known_error": "Seven anion vacancies' levels were 0.6 eV from measured ones on average; formation energies were 0.5 eV off for Schottky and Frenkel pairs, nearly all in halides, and a like calculation of neutral oxygen vacancies was 0.8 eV off."}, "notes": ["Charges from +2 to −4 were calculated, in a supercell of 60 atoms whose images lie 10.0 Å apart. There, at one mean-value k-point, away from Γ, VASP relaxed 17 defect structures with PBEsol, and then, with r²SCAN, the best at each charge that the defect held. A relaxation stops, often at its first step in the second functional, once it is predicted to gain under 4 meV more in the first or 8 meV in the second, and that gain is counted. One that runs out of steps may have up to 50 meV left. The size correction (after Kumagai and Oba) uses a static permittivity of 26 to 40 by axis.", "Only the nearest neighbours are listed, so longer bonds may be left out. In such a compound of Bi, HSE06's gap may be too wide as well as too narrow, and the levels' depths err with it. The edges' error also passes into the formation energies of charged states, and of those with a shallow or localised carrier.", "The remaining notes are on the crystal's structure and ground state.", "With spin–orbit coupling a gap in r²SCAN is usually too narrow, so it needn't be nearer the real one than the gap without."], "caution": "Some of these results are doubtful; see the notes after them.", "values": {"host_band_gap_eV": 4.29, "stable_charges": [2, 0, -2], "further_charges_may_be_stable": true, "transition_levels": [{"charges": "+2/0", "above_valence_band_eV": 2.62, "below_conduction_band_eV": 1.66}, {"charges": "0/-2", "above_valence_band_eV": 3.28, "below_conduction_band_eV": 1.0}], "formation_energy_with_fermi_level_at_valence_band_top_eV": {"+2": -2.62, "+1": 0.14, "0": 2.62, "-1": 6.18, "-2": 9.19}, "formation_energy_with_fermi_level_in_mid_gap_eV": 1.66, "growth_for_these_energies": {"favours_the_defect": "most", "chemical_potentials_from_elements_at_0_K_eV": {"O": -2.14}, "in_equilibrium_with": ["the phases into which the crystal would decompose, in its place", "elemental Bi", "solid Bi₂O₃ from the Materials Project"]}, "opposite_growth": {"chemical_potentials_from_elements_at_0_K_eV": {"O": -1.1}, "in_equilibrium_with": ["the phases into which the crystal would decompose, in its place", "O₂ gas at 1000 K and 1 bar"], "adds_to_formation_energy_eV": 1.04}, "capture_of_a_carrier": {"charge_before": 0, "captures": "hole", "zero_phonon_line_eV": 2.48, "relaxation_energy_eV": 0.83, "mean_phonon_energy_meV": 41, "huang_rhys_factor": 20.1, "classical_barrier_to_nonradiative_capture_eV": 0.83, "emission_peak_if_radiative_eV": 1.65, "emission_width_at_300_K_eV": 0.53}}, "structure": {"cell": {"a": 5.756, "c": 14.423}, "sites": [["Bi", "6a", 0, 0, 0], ["Sc", "6a", 0, 0, 0.2148], ["O", "18b", 0.1013, 0.359, 0.2772]], "relaxed_in": "r²SCAN", "starting_structure": "a calculated one from the Materials Project"}, "ground_state": {"method": "r²SCAN", "program": "our DFT code", "energy_above_hull_meV_per_atom": 27, "magnetic_order": "none"}, "notes_on_the_results": {"notes": ["Aligned by the mean electrostatic potential, HSE06's valence-band top lies 0.51 eV below r²SCAN's, and its conduction-band bottom 0.20 eV above r²SCAN's, whose gap is 3.58 eV with the supercell's settings. These values leave out spin–orbit coupling, which narrows the ground state's gap by 0.46 eV. Unless it is said below, a deep level stays put while those edges move, so its depth changes by that edge's shift.", "The level (+2/0) takes more than one electron at once (negative U), and there the charge +1 lies 0.14 eV higher. The level (0/−2) takes more than one electron at once (negative U), and there the charge −1 lies 0.27 eV higher.", "At a charge of +2, its 2 nearest Sc (at first 2.05 to 2.19 Å away) move about 0.2 Å outwards, and its nearest Bi (at first 2.26 Å away) moves about 0.3 Å outwards. At a charge of 0, its 2 nearest Sc (at first 2.05 to 2.19 Å away) move about 0.15 Å outwards, and its nearest Bi (at first 2.26 Å away) moves about 0.35 Å inwards. At a charge of −2, its 2 nearest Sc (at first 2.05 to 2.19 Å away) move about 0.2 Å outwards, and its nearest Bi (at first 2.26 Å away) moves about 0.15 Å inwards. At a charge of −3, with one unpaired electron and 56% of the atoms' spin on one Bi, one Bi atom nearby moves 1.1 Å towards the site, and then has 3 Sc at 2.95 to 3.56 Å, 8 O at 3.00 to 3.34 Å and 1 Bi at 3.02 Å. At a charge of −4, one O atom nearby moves 1.0 Å away from the site, and then has 2 Sc at 2.03 to 2.21 Å and 1 Bi at 2.31 Å, while one other O atom moves 0.7 Å away from the site.", "These energies put the crystal 27 meV per atom above its competing phases of other formulas, which is within the functional's error, so it is taken as level with them, which narrows the chemical potentials' range or fixes them.", "At a charge of 0 the defect can capture a hole from the valence-band top, which frees 2.48 eV. The atoms then move, by 4.9 amu^½ Å in mass-weighted distance, and give 0.83 eV to phonons, so the emission peaks at 1.65 eV. Of that relaxation, 0.31 eV is the correction for the cell's size, mostly for the ions' polarisation beyond it. The motion and its forces are only those within the cell. By the forces that set off that motion, the phonons' mean energy is 41 meV, and so the Huang–Rhys factor is 20. That makes the band 0.43 eV wide at half its height in the cold, and 0.53 eV at 300 K. The two states' parabolas cross 0.83 eV up, which is the classical barrier to capture without light. Any error in HSE06's gap passes into these energies. This capture is at the level (+1/0), 2.48 eV above the valence-band top and 1.81 eV below the conduction-band bottom. That isn't among the levels above, since the state at a charge of +1 misses being stable by 0.14 eV where it comes nearest. In that state, with one unpaired electron and 42% of the atoms' spin on one Bi, its 2 nearest Sc (at first 2.05 to 2.19 Å away) move about 0.15 Å outwards, and its nearest Bi (at first 2.26 Å away) moves by under 0.05 Å on average. Stiff modes rule the phonons' mean energy, so the Huang–Rhys factor is a lower bound. The hole is taken from its band's edge, though by this method it first traps itself in this crystal, by 0.55 eV, which would lower the zero-phonon line by as much. In our tests in GaN, this method's emission peaks were 0.15 to 0.9 eV too low.", "At a charge of −3 or −4 the defect has more electrons than its kind usually holds. The extra electrons may be trapped on the host's atoms beside it, and no run shows whether they would be lower if trapped far away.", "A charge more negative than −2 would be unusual for this defect, and isn't counted. Whether a charge more negative than −2 is stable isn't known, since that turns on an energy that this method can't give.", "These numbers aren't settled, and are only for information. With the Fermi level at the valence-band top, the formation energy came out at 12.70 eV at a charge of −3 and 16.76 eV at −4. Counted from the valence-band top, the runs put the level (−2/−3) at 3.51 eV and the level (−3/−4) at 4.06 eV.", "O₂ is taken as no richer than at 1000 K and 1 bar, and all else is at 0 K. With the Fermi level less than 1.31 eV above the valence-band top its energy is below zero, so it would form until it had pushed the Fermi level back.", "Another form of this crystal is 2 meV per atom lower, so this one may be unstable to a distortion that this supercell can't hold.", "The remaining notes are on the crystal's structure and ground state.", "Without spin–orbit coupling, a wide gap in r²SCAN of an oxide of Bi is typically within about 10% of the measured edge of absorption."]}, "run_times": {"this_property": ["Our DFT code, r²SCAN single point (10 atoms, 4×4×4 k-mesh): 10 s on 4 vCPUs (Intel Xeon).", "Our DFT code, HSE06 single point with band energies (10 atoms, 50 k-points, bands at 4 k-points): 23 s on 16 vCPUs (AMD EPYC).", "Our DFT code, r²SCAN single point with band energies (10 atoms, 5×5×5 k-mesh, bands at 4 k-points): 6 s on 4 vCPUs (AMD EPYC 9R45).", "Our DFT code, r²SCAN DFPT Γ-point phonons, permittivity and Born charges with their ground state (10 atoms, 4×4×4 k-mesh, further k-points of its own for the field's response): 18 s on 16 vCPUs (AMD EPYC).", "pydefect, finite-size charge corrections, 22 runs: 2 to 3 s each on 4 vCPUs, summing to 45 s.", "Its runs, timed or not, include those on the perfect crystal, and any on an element, but not those behind its hull of competing phases."]}}